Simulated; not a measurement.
{"formula": "Bi2SnSe4", "space_group": "R-3m", "property": "relaxed structure and formation energy", "method": {"name": "r²SCAN+rVV10", "program": "dft", "known_error": "On layered crystals in our tests, it missed measured formation enthalpies by 0.08 eV per atom and volumes by 1.9% on average. Its competing phases and elements may have used one too. Put on one zero, their energies agreed within 0.13 meV per atom in nine of ten, but about one magnetic run in fifty ended in another state."}, "notes": ["A learned potential took the relaxation's first steps, and DFT finished it. No distortion of lower symmetry was looked for, except any that an order of spins or orbitals brings, so the crystal may be unstable against one.", "The values with spin–orbit coupling rest on a further run, with no atom moved. All the others leave it out. In our tests on four compounds of Pb, formation energies lay 0.12 eV per atom below measured enthalpies on average without the coupling, and 0.03 below with it.", "The hull is built from a list of measured and predicted phases of these elements, in the same method. Most of those were relaxed by a learned potential and then loosely by DFT, which in a few left the potential's cell as it was.", "Without spin–orbit coupling, which lowers free atoms of Tl, Pb, Bi and Po, the cohesive energy is too high.", "A label such as Se1 counts that element's sites, in the structure's order.", "The formation energy is relative to rhombohedral Bi, grey Sn and trigonal Se.", "Our list of phases has no other structure of this formula, so none was compared.", "Its two gaps alone don't show whether spin–orbit coupling has inverted the bands.", "Without spin–orbit coupling, the gap in r²SCAN+rVV10 of a compound of Pb, Bi or Po can be far wider than the real one, as it is in PbTe and Bi₂Te₃.", "With spin–orbit coupling a gap in r²SCAN+rVV10 is usually too narrow, unless the bands are inverted, so it needn't be nearer the real one than the gap without."], "caution": "Some of these results are doubtful; see the notes after them.", "values": {"formation_energy_eV_per_atom": -0.44, "energy_above_hull_meV_per_atom": 10, "cohesive_energy_eV_per_atom": 3.21, "band_gap_eV": 0.57, "gap_is_direct": true, "least_direct_gap_eV": 0.57, "density_g_per_cm3": 7.11, "volume_Å3_per_atom": 28.44, "magnetic_order": "none", "formation_energy_with_spin_orbit_eV_per_atom": -0.367, "band_gap_with_spin_orbit_eV": 0.09, "least_direct_gap_with_spin_orbit_eV": 0.1, "dimensions_of_bonding": 2, "is_polar": false, "nearest_neighbours_Å": {"Bi–Se": 2.85, "Sn–Se": 2.98}, "neighbours": {"Bi": "6 Se (3 at 2.85 and 3 at 3.10 Å) [BiSe₆ octahedron, angles 85 to 94°]", "Sn": "6 Se at 2.98 Å [SnSe₆ octahedron]", "Se1": "3 Bi at 2.85 Å", "Se2": "3 Sn at 2.98 Å and 3 Bi at 3.10 Å"}, "lowest_mixture_of_other_formulas": [{"formula": "Bi2Se3", "space_group": "R-3m", "share_of_atoms": 0.714, "formation_energy_eV_per_atom": -0.439, "structure_is_from": "the Materials Project"}, {"formula": "SnSe", "space_group": "Pnma", "share_of_atoms": 0.286, "formation_energy_eV_per_atom": -0.478, "structure_is_from": "the Materials Project"}], "energy_above_that_mixture_meV_per_atom": 10}, "structure": {"cell": {"a": 4.168, "c": 39.7}, "sites": [["Bi", "6c", 0, 0, 0.4265], ["Sn", "3a", 0, 0, 0], ["Se", "6c", 0, 0, 0.1318], ["Se", "6c", 0, 0, 0.2892]], "relaxed_in": "r²SCAN+rVV10", "before_relaxation": {"source": "a calculated one, made by putting other elements into a structure from the Materials Project or the Crystallography Open Database and relaxing it with the learned potential PET-OMat", "space_group": "R-3m", "cell": {"a": 4.224, "c": 41.38}, "sites": [["Bi", "6c", 0, 0, 0.4229], ["Sn", "3a", 0, 0, 0], ["Se", "6c", 0, 0, 0.1269], ["Se", "6c", 0, 0, 0.2911]]}}, "notes_on_the_results": {"notes": ["With a gap as narrow as this crystal's, r²SCAN+rVV10 can put the wrong valley lowest, as it does in Ge.", "Through its 6 Se, Bi shares edges with 6 Bi and 3 Sn, and corners with 3 Sn. Through its 6 Se, Sn shares edges with 6 Bi and 6 Sn, and corners with 6 Bi.", "The strongest bonds, judged by their lengths, form layers, and the shortest contact between those is Se–Se at 3.67 Å.", "The relaxed crystal is itself among the listed phases, one built by analogy with a form of PbBi₂Se₄.", "No moments survive from a start with parallel spins.", "The band gap is direct, at the zone-boundary point k = (0, 0, 1.5). Here k is in the reciprocal axes of the conventional cell."]}, "run_times": {"relaxation_and_ground_state": ["The learned potential PET-MAD, first guess at the structure, which DFT may not use (7 atoms): 9 s on 4 vCPUs (Intel Xeon).", "r²SCAN+rVV10 single point, 2 runs (7 atoms): 10 s (100 k-points) and 15 s (64 k-points, spin-polarised) on 4 vCPUs (Intel Xeon).", "r²SCAN+rVV10 relaxation (7 atoms, 98 k-points, 7 steps): 32 s on 4 vCPUs (Intel Xeon Platinum 8259CL).", "r²SCAN+rVV10 relaxation (7 atoms, 196 k-points, 5 steps): 10 s on 16 vCPUs (Intel Xeon).", "r²SCAN+rVV10 single point with band energies, 3 runs (7 atoms, 128 k-points): from 4 s (bands at 7 k-points) to 33 s (bands at 89 k-points) on 4 vCPUs, summing to 42 s.", "r²SCAN+rVV10+SOC single point with band energies (7 atoms, 100 k-points, bands at 8 k-points): 17 s on 16 vCPUs (Intel Xeon).", "r²SCAN+rVV10+SOC single point with band energies (7 atoms, 100 k-points, with a search for the band edges over many further k-points): 54 s on 4 vCPUs (Intel Xeon Platinum 8488C).", "Together these used 18 vCPU-minutes."]}}